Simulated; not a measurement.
{"formula": "SrRh5As2", "space_group": "Immm", "property": "surface energy and work function", "of": {"face": "(0 1 1)", "termination": "half a plane of Sr, with Rh at 0.89 Å beneath it as cut"}, "method": {"name": "r²SCAN on a slab", "program": "dft", "known_error": "In our r²SCAN tests, work functions were 0.2 eV too low on average and up to 0.7 (37 faces of 16 crystals), and five elements' mean surface energies within 21% of measurement; compounds' are untested."}, "notes": ["The surface stress is rough: in our test on one face of a metal, it went from 0.8 to 1.9 N/m with the mesh and the thickness.", "The cut leaves half of one plane on each side, and a face that ends in a whole plane can have very different values.", "The cut breaks 8.4 Rh–As (2.39 Å), 8.4 Rh–Rh (2.88 Å) and 8.4 Sr–As (3.19 Å) bonds per nm², for the two new faces together.", "The slab is bare and stoichiometric. A learned potential (PET-OMat) chose its cut and starting positions, from which r²SCAN relaxed it. A reconstruction may have been missed, and no other thickness was tried."], "values": {"surface_energy_J_per_m2": 1.54, "work_function_eV": 2.84, "tensile_surface_stress_averaged_over_directions_N_per_m": 1.9, "outer_atoms_move_out_from_slab_middle_A": {"Sr": -0.34}}, "structure": {"cell": {"a": 3.958, "b": 7.006, "c": 9.711}, "sites": [["Sr", "2a", 0, 0, 0], ["Rh", "2d", 0.5, 0, 0.5], ["Rh", "8l", 0, 0.1932, 0.3499], ["As", "4j", 0.5, 0, 0.2576]], "relaxed_in": "r²SCAN", "starting_structure": "a calculated one from the Alexandria database", "slab": {"atoms": 48, "thickness_A": 17.0, "surface_cell": {"a": 6.31, "b": 7.92, "gamma": 108.3}}}, "ground_state": {"method": "r²SCAN", "program": "dft", "energy_above_hull_meV_per_atom": 28, "magnetic_order": "none"}, "notes_on_the_results": {"notes": ["Another cut of this face gives 1.6 J/m², as the mean of its two sides."]}, "run_times": {"this_property": ["The learned potential PET-OMat, first guess at the structure, which DFT may not use (8 atoms): 10 s on 4 vCPUs (AMD EPYC).", "The learned potential PET-OMat, screening and relaxations of candidate slabs, 3 runs (at most 112 atoms): from 29 s (1 face) to 4.3 min (14 faces) on 16 vCPUs (AMD EPYC), summing to 5.9 min.", "r²SCAN relaxation in a fixed cell, 4 runs (cell with vacuum): from 75 s (24 atoms, 60 k-points, 6 steps) to 1.7 min (48 atoms, 30 k-points, 6 steps) on 16 vCPUs, summing to 6.1 min.", "r²SCAN single point, 8 runs: from 29 s (8 atoms, 1,664 k-points) to 2.6 min (48 atoms, 63 k-points, cell with vacuum) on 16 vCPUs (Intel Xeon), summing to 12 min.", "Together these used 6.3 vCPU-hours.", "These runs were for 4 cuts of its faces together."]}}